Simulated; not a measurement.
{"formula": "Rb2CeS2Cl2", "space_group": "I4/mmm", "property": "band gap", "method": {"name": "HSE06, without phonons or spin–orbit coupling, but for the values that name the coupling", "program": "dft", "known_error": "In our three tests on gaps that end in an empty f level, HSE06 without spin–orbit coupling lay 0 to 1.1 eV above the measured optical gap."}, "notes": ["The change that spin–orbit coupling makes to the gap is from HSE06 made self-consistent with it.", "Coordinates of k are in the reciprocal axes of the conventional cell."], "structure": {"cell": {"a": 5.284, "c": 16.506}, "sites": [["Rb", "4e", 0, 0, 0.3629], ["Ce", "2a", 0, 0, 0], ["S", "4c", 0, 0.5, 0], ["Cl", "4e", 0, 0, 0.1663]], "relaxed_in": "r²SCAN+rVV10", "starting_structure": "a calculated one from the Alexandria database"}, "values": {"band_gap_eV": 1.45, "gap_type": "direct", "valence_top_at": "zone-boundary point k = (0.5, 0.5, 0)", "conduction_bottom_at": "zone-boundary point k = (0.5, 0.5, 0)", "least_direct_gap_eV": 1.45, "band_gap_with_spin_orbit_eV": 1.28, "least_direct_gap_with_spin_orbit_eV": 1.28}, "ground_state": {"method": "r²SCAN+rVV10", "program": "dft", "energy_above_hull_meV_per_atom": 103, "band_gap_eV": 0.71, "magnetic_order": "none"}, "notes_on_the_results": {"notes": ["The valence bands are as high at the zone-boundary point k = (0.5, 0.5, 0.5), to within 0.01 eV."]}, "run_times": {"this_property": ["HSE06 single point with band energies (7 atoms, 75 k-points, bands at 4 k-points): 91 s on 16 vCPUs (Intel Xeon).", "r²SCAN+SOC single point with band energies (7 atoms, 75 k-points, with a search for the band edges over many further k-points): 8 s on 16 vCPUs (Intel Xeon).", "HSE06+SOC single point with band energies (7 atoms, 75 k-points, bands at 2 k-points): 4.2 min on 16 vCPUs (Intel Xeon).", "r²SCAN single point, 2 runs (7 atoms): 6 s (36 k-points) and 16 s (147 k-points) on 4 vCPUs (Intel Xeon).", "r²SCAN single point with band energies, 2 runs (7 atoms, 100 k-points): 9 s (bands at 8 k-points) and 31 s (bands at 61 k-points) on 4 vCPUs (Intel Xeon).", "Together these used 97 vCPU-minutes."]}}